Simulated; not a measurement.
{"formula": "CoPd2Te6", "space_group": "P-31m", "property": "electric field gradients and quadrupole couplings", "method": {"name": "r²SCAN+rVV10", "program": "our DFT code", "known_error": "In our tests on 74 crystals, 83 quadrupole couplings of various elements lay typically 10% from the measured ones, and within 25% four times in five, though small ones can be far off."}, "notes": ["The gradients are for atoms at rest. Vzz is the tensor's principal value of largest size. A coupling is the size of eQVzz/h, for the isotope's tabulated quadrupole moment Q (Stone, IAEA, INDC(NDS)-0833, 2021).", "Spin–orbit coupling is left out, which can move the gradients at and beside Te. In our tests it moved some heavy elements' by next to nothing, and Bi's in Bi₂Se₃ by over half.", "The gradient at Pd is what is left of large parts that cancel. In our repeats of gradients over 0.3 × 10²¹ V/m² that passed our other checks, our DFT code's and VASP's sizes differed by over a quarter at 3 of 36 sites of Pd and 12 of 55 of Pt."], "caution": "Some of these results are doubtful; see the notes after them.", "values": {"sites": {"Co": {"Vzz_1e21_V_per_m2": 1.6, "asymmetry": 0.0, "Vzz_axis": "along c", "isotope": "59Co", "quadrupole_coupling_size_MHz": 16.3, "highest_NQR_line_MHz": 3.49}, "Pd": {"Vzz_1e21_V_per_m2": 1.93, "asymmetry": 0.0, "isotope": "105Pd", "quadrupole_coupling_size_MHz": 30.8, "highest_NQR_line_MHz": 9.25}, "Te": {"Vzz_1e21_V_per_m2": -16.5, "asymmetry": 0.76}}}, "structure": {"cell": {"a": 6.883, "c": 5.224}, "sites": [["Co", "1a", 0, 0, 0], ["Pd", "2c", "1/3", "2/3", 0], ["Te", "6k", 0.3166, 0, 0.2549]], "relaxed_in": "r²SCAN+rVV10", "starting_structure": "a guess, made by putting other elements into another crystal's structure, and relaxing or resizing it with learned potentials"}, "ground_state": {"method": "r²SCAN+rVV10", "program": "our DFT code", "energy_above_hull_meV_per_atom": 0, "magnetic_order": "none"}, "notes_on_the_results": {"notes": ["By Löwdin's projections, Co's d orbitals hold 7.97 electrons, and dxy + dx²−y² − (dxz + dyz)/2 − dz² is +0.01, with z along the axis of Vzz. These counts move charge from anions to cations, so they compare only between sites with like neighbours, and to about 0.03 electron. A positive imbalance makes Vzz more positive, but uneven p orbitals, which aren't counted, often outweigh it.", "At Pd and Te, a coarser mesh of k-points may change the gradient by up to a quarter, or by 0.04 × 10²¹ V/m² where it is small."]}, "run_times": {"this_property": ["Our DFT code, r²SCAN+rVV10 single point with electric field gradients, 2 runs (9 atoms): 16 s (1,200 k-points) and 23 s (2,304 k-points) on 16 vCPUs (AMD EPYC).", "Our DFT code, r²SCAN+rVV10 single point (9 atoms, 490 k-points): 36 s on 4 vCPUs (AMD EPYC).", "Together these used 13 vCPU-minutes."]}}